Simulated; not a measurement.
{"formula": "ScPuO4", "space_group": "R-3m", "property": "electric field gradients and quadrupole couplings", "method": {"name": "r²SCAN+U (U = 1 eV on Pu)", "program": "dft", "known_error": "In our tests on 74 crystals, none a known magnet or with a U, 83 quadrupole couplings lay typically 10% from the measured ones, but small ones can be far off, and in four salts with nearly degenerate d orbitals Fe's Mössbauer splittings were mostly 1.6 to 3 times too large."}, "notes": ["The gradients are for atoms at rest. Vzz is the tensor's principal value of largest size. A coupling is the size of eQVzz/h, for the isotope's tabulated quadrupole moment Q (Stone, IAEA, INDC(NDS)-0833, 2021). A site's number counts its element's sites in the structure's order.", "Spin–orbit coupling is left out, which can move the gradients at and beside Pu. In our tests it moved some heavy elements' by next to nothing, and Bi's in Bi₂Se₃ by over half.", "The gradients are those of the magnetic state, whose order, uneven filling of the orbitals or slight distortion can give a site a gradient or an asymmetry that the structure's symmetry forbids. Where it makes a site's atoms differ, the largest is given. An NQR line leaves out the hyperfine field of that order, which would split it.", "The remaining notes are on the crystal's structure and ground state.", "With spin–orbit coupling a gap in r²SCAN+U is usually too narrow, so it needn't be nearer the real one than the gap without.", "r²SCAN+U can choose the wrong magnetic order, or give one to a crystal that really has none."], "caution": "The crystal's structure or ground state is in some doubt; see the notes after the results.", "structure": {"cell": {"a": 3.793, "c": 16.827}, "sites": [["Sc", "3a", 0, 0, 0], ["Pu", "3b", 0, 0, 0.5], ["O", "6c", 0, 0, 0.1267], ["O", "6c", 0, 0, 0.3757]], "relaxed_in": "r²SCAN+U (U = 1 eV on Pu)", "starting_structure": "a calculated one from the Open Quantum Materials Database"}, "values": {"sites": {"Sc": {"Vzz_1e21_V_per_m2": -4.09, "asymmetry": 0.0, "Vzz_axis": "along c (towards a neighbouring O)", "isotope": "45Sc", "quadrupole_coupling_size_MHz": 21.8, "highest_NQR_line_MHz": 4.66}, "Pu": {"Vzz_1e21_V_per_m2": null}, "O1": {"Vzz_1e21_V_per_m2": -0.9, "asymmetry": 0.0, "isotope": "17O", "quadrupole_coupling_size_MHz": 0.559, "highest_NQR_line_MHz": 0.168}, "O2": {"Vzz_1e21_V_per_m2": 3.37, "asymmetry": 0.0, "isotope": "17O", "quadrupole_coupling_size_MHz": 2.09, "highest_NQR_line_MHz": 0.626}}}, "ground_state": {"method": "r²SCAN+U", "program": "dft", "energy_above_hull_meV_per_atom": 57, "magnetic_order": "ferromagnetic"}, "notes_on_the_results": {"notes": ["In 10²¹ V/m², Vzz comes out as +9.27 (asymmetry 0.00) at Pu. That isn't given as a value, since the f shell may be partly filled, and this calculation can't be relied on for which of its orbitals are filled.", "The remaining notes are on the crystal's structure and ground state.", "The ground state's moments on plutonium are the spins alone, without the orbital moments that spin–orbit coupling brings. The real moments on plutonium, and their order, may be quite different, or they may vanish.", "The electrons with a U may settle in several states, and this is the lowest that a search found in this cell."]}, "run_times": {"this_property": ["r²SCAN+U single point with electric field gradients (6 atoms, 784 k-points, spin-polarised): 44 s on 4 vCPUs (Intel Xeon)."]}}